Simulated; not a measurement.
{"fragment": "CCN", "formula": "C2N", "face": "CoAl(110)", "about": "Part of a survey of atoms and small clusters of C, B, Si and P, some with N or O, which a precursor or co-reactant might leave in the thermal atomic layer deposition of CoAl on itself. The slab was cut from the crystal at rev-vdW-DF2's lattice (a = 2.839 Å), and is 6.2 Å thick, with its lowest 50% of atoms held and Al and Co outermost. It's the face that NiAl and RhAl have lowest in rev-vdW-DF2, and its surface energy is 5% above that of CoAl's own lowest, (210), at the middle of the film's range of chemical potentials. In rev-vdW-DF2's tests of this slab with Cl, CO and an adatom, a finer k-mesh than the energies' moved an energy of adsorption by up to 0.02 eV (0.8%), a wider cell (where the site was the same) by 0.006 eV (0.3%), and more held layers by 0.04 eV (1.9%), where the percentages are of those energies' mean size. The clean slab has no moment in rev-vdW-DF2, but r²SCAN+rVV10 has a magnetic state that is 41 meV an atom lower, which isn't used.", "method": "Plane-wave PAW DFT. rev-vdW-DF2 made the structures and vibrations, from starts that learned potentials proposed, and r²SCAN+rVV10, optB88-vdW and RPBE are single points on those structures. optB88-vdW is close kin to rev-vdW-DF2, so their agreement shows little, and RPBE has no dispersion, so it binds large fragments too weakly. A star marks what is adsorbed. Each fragment is alone in its cell on a clean face, where a film that grows is crowded and rough. Energies are electronic, with no zero-point energy unless they say so. The slab is Al32Co32, with its lowest 32 atoms held, in a cell of 0.91 nm² by 22.5 Å, with a dipole correction. Its k-mesh is 2×2 shifted for structures and 3×3 shifted for energies, which are extrapolated from a Gaussian smearing of 0.2 eV. Each energy had a search for lower electronic states. rev-vdW-DF2's also tested for a magnet, and the other methods have spin only where it found one. Free molecules and solids were relaxed in rev-vdW-DF2 too, in cells and meshes of their own, and each method has one cutoff for them and the slab. Atoms count as bonded within 1.22 times the sum of their covalent radii plus 0.1 Å, and hollows of different stacking aren't told apart. Wavenumbers are with the slab held still, so by the reduced mass the stretch of a bond to one of its atoms is too low, by up to about half where that atom is much the lighter.", "search": "The learned potential PET-MAD relaxed 112 starts, which were made by docking it at random sites. It then tried 64 changes to the lowest. Another learned potential relaxed 144 more starts. DFT relaxed 5 of the proposed structures.", "known_errors": ["Against 9 binding energies of H, O and small molecules on Ru, Rh and Ir, derived from measurements, the mean absolute error was 0.33 eV (29% of the mean size) in rev-vdW-DF2, 0.49 (43%) in r²SCAN+rVV10, 0.33 (29%) in optB88-vdW and 0.29 (25%) in RPBE. In rev-vdW-DF2, all of them were too strong. RPBE's error is mostly that of NH₃ and two alkanes, which it binds too weakly or not at all. In rev-vdW-DF2, 7 differences between them of over 0.2 eV (0.61 on average) were 25% off, and 100% had the right sign. So rev-vdW-DF2 missed our pass mark (0.2 eV and 25%, with differences under 50% off and 85% right in sign). Trends between faces are barely tested. No measured case had a halogen, a precursor or a large ligand, or was on Mo or a compound.", "No measured case had B, Si, P, a bare cluster or a C–C scission, and the error in an energy of formation grows with each atom.", "A random 75 early fragments were searched again, about three times as hard and from another seed. In rev-vdW-DF2 that found a state over 0.1 eV lower (3% of a mean formation energy) in 6 of them, by at most 0.8 eV. The larger ones among them had had about 50 to 65 starts on PET-MAD, where later ones have 112."], "formation_energy_eV": {"reaction": "2 CH4(g) + NH3(g) → CCN* + 5.5 H2(g)", "rev-vdW-DF2": 3.86, "r²SCAN+rVV10": 4.3, "optB88-vdW": 3.77, "RPBE": 4.4, "range": "0.63 eV, 15% of their mean size (0.53 eV without RPBE)", "signs": "agree"}, "in_rev-vdW-DF2": {"bonded": "C to 2 Al and 2 Co", "bonds_to_the_slab_Å": {"C1–Co(s)": [1.84, 1.84], "C1–Al(s)": [2.38, 2.38]}, "own_bonds_Å": {"C1–C2": 1.39, "C2–N3": 1.18}, "bader_charge_e": -1.02, "bader_charges_e": {"C1": -0.79, "C2": 0.81, "N3": -1.05}, "work_function_eV": {"clean": 5.0, "with_it": 5.98}, "d_band_centre_of_the_bonded_atoms_when_clean_eV": -0.72, "largest_move_of_a_slab_atom_Å": 0.11, "wavenumbers_cm-1": "52 67 190 338 377 478 559 1134 2121", "poses_and_their_eV_above_it_on_the_structures_mesh": [["C to 2 Al and 2 Co", 0.0], ["C to 1 Al and 2 Co; C to 1 Co; N to 1 Al and 2 Co", 0.16], ["C to 1 Al and 2 Co; C to 1 Co; N to 1 Al and 1 Co", 0.33], ["C to 1 Al and 2 Co; C to 2 Al and 1 Co; N to 2 Al and 1 Co", 0.47]], "structure_Å": "C1 0.00 0.00 1.14; C2 0.01 0.00 2.53; N3 0.02 -0.01 3.71; Al(s) -1.72 1.21 0.01; Al(s) 1.71 -1.21 0.01; Co(s) -0.77 -1.08 -0.14; Co(s) 0.76 1.09 -0.14"}, "run_times": ["a search for a fragment's poses with the learned potential PET-MAD (67 atoms): 269 s on 16 vCPUs (AMD EPYC).", "relaxations with a learned potential, and not DFT (67 atoms): 13 s on one shared H100.", "rev-vdW-DF2 relaxation of a slab, 6 runs (64 to 67 atoms): 17 to 147 s each on 16 vCPUs (AMD EPYC, Intel Xeon).", "rev-vdW-DF2 single point on a slab, with a search for lower electronic states, 3 runs (64 to 67 atoms): 11 to 221 s each on 16 vCPUs (AMD EPYC).", "r²SCAN+rVV10 single point on a slab, with a search for lower electronic states, 2 runs (64 to 67 atoms): 62 to 82 s each on 16 vCPUs (AMD EPYC).", "optB88-vdW single point on a slab, with a search for lower electronic states, 2 runs (64 to 67 atoms): 23 to 43 s each on 16 vCPUs (AMD EPYC, Intel Xeon).", "RPBE single point on a slab, with a search for lower electronic states, 2 runs (64 to 67 atoms): 15 to 21 s each on 16 vCPUs (AMD EPYC).", "rev-vdW-DF2 force constants of an adsorbate by finite differences in the DFT code (67 atoms): 158 s on 16 vCPUs (AMD EPYC)."]}